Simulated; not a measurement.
{"formula": "AgGaS2", "space_group": "I-42d", "property": "relaxed structure and ground state", "method": {"name": "BLYP", "program": "dft", "in_general": "The crystal is relaxed with density functional theory in a plane-wave PAW code, using BLYP, a GGA functional, with spin. DFT starts from a learned potential's guess (PET-MAD or PET-OMat) where that lies near the starting structure, and from the starting structure too where the guess goes far. A few collinear magnetic orders are tried wherever a moment survives, and the relaxation keeps the starting symmetry unless such an order lowers it. All this is at 0 K, for perfectly ordered crystals, without zero-point energy, spin–orbit coupling, a Hubbard U or long-range dispersion forces."}, "values": {"volume_Å3_per_atom": 23.59, "density_g_per_cm3": 4.25, "formation_energy_eV_per_atom": -0.55, "band_gap_eV": 0.71, "least_direct_gap_eV": 0.71, "magnetic_order": "none"}, "structure": {"cell": {"a": 5.901, "c": 10.838}, "sites": [["Ag", "4a", 0, 0, 0], ["Ga", "4b", 0, 0, 0.5], ["S", "8d", 0.2898, 0.25, 0.125]], "relaxed_in": "BLYP", "starting_structure": "a measured one from the Crystallography Open Database", "before_relaxation": {"space_group": "I-42d", "cell": {"a": 5.743, "c": 10.26}, "sites": [["Ag", "4a", 0, 0, 0], ["Ga", "4b", 0, 0, 0.5], ["S", "8d", 0.28, 0.25, 0.125]]}}, "measured": ["Measured at an unlisted temperature: a = 5.743 Å and c = 10.260 Å (Hahn et al., Zeitschrift für anorganische und allgemeine Chemie, 1953; COD 1509348). The relaxed volume is 11.5% larger. In the measured cell, the relaxed fractional coordinates put every atom within 0.06 Å of its measured place."], "notes_on_the_results": {"notes": ["Relaxed AgGaS₂: space group I-42d, 8 atoms in the primitive cell, 23.59 Å³ per atom, 4.25 g/cm³", "Neighbours: Ag has 4 S at 2.63 Å [AgS₄ tetrahedron, angles 105 to 118°]. Ga has 4 S at 2.36 Å [GaS₄ tetrahedron]. S has 2 Ga at 2.36 Å (116° apart) and 2 Ag at 2.63 Å.", "Formation energy: −0.550 eV per atom, from fcc Ag (space group Fm-3m), α-Ga (space group Cmce) and orthorhombic S₈ (space group Fddd).", "Magnetism: no moments survive from a start with parallel spins.", "Band gap (BLYP): 0.71 eV, direct, at Γ."]}, "run_times": {"this_calculation": ["BLYP single point, 3 runs (8 atoms): from 16 s (256 k-points) to 20 s (75 k-points, spin-polarised) on 4 vCPUs (Intel Xeon), summing to 52 s.", "BLYP relaxation, 2 runs (8 atoms): 21 s (5×5×5 k-mesh, 2 steps) and 59 s (75 k-points, 7 steps) on 4 vCPUs (Intel Xeon).", "BLYP single point with band energies, 2 runs (8 atoms, 147 k-points): 15 s (bands at 3 k-points) and 18 s (bands at 70 k-points) on 4 vCPUs (Intel Xeon).", "Together these used 11 vCPU-minutes."]}}